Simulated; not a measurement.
{"formula": "CaIr2Al5", "space_group": "Immm", "property": "electric field gradients and quadrupole couplings", "method": {"name": "r²SCAN", "program": "dft", "known_error": "These runs use's own PAW data, which differ from the ground state's."}, "notes": ["The gradients are for atoms at rest. Vzz is the tensor's principal value of largest size. A coupling is the size of eQVzz/h, for the isotope's tabulated quadrupole moment Q (Stone, IAEA, INDC(NDS)-0833, 2021). A site's number counts its element's sites in the structure's order.", "Spin–orbit coupling is left out, which can move the gradients at and beside Ir. In our tests it moved some heavy elements' by next to nothing, and Bi's in Bi₂Se₃ by over half."], "caution": "Some of these results are doubtful; see the notes after them.", "structure": {"cell": {"a": 3.892, "b": 7.383, "c": 10.03}, "sites": [["Ca", "2a", 0, 0, 0], ["Ir", "4j", 0.5, 0, 0.2603], ["Al", "2d", 0.5, 0, 0.5], ["Al", "8l", 0, 0.192, 0.3444]], "relaxed_in": "r²SCAN", "starting_structure": "a calculated one from the Open Quantum Materials Database"}, "values": {"sites": {"Ca": {"Vzz_1e21_V_per_m2": 3.91, "asymmetry": 0.3, "isotope": "43Ca", "quadrupole_coupling_size_MHz": 3.86, "highest_NQR_line_MHz": 0.82}, "Ir": {"Vzz_1e21_V_per_m2": 16.8, "asymmetry": 0.29, "Vzz_axis": "along a", "isotope": "191Ir", "quadrupole_coupling_size_MHz": 332, "highest_NQR_line_MHz": 168}, "Al1": {"Vzz_1e21_V_per_m2": -6.48, "asymmetry": 0.02, "isotope": "27Al", "quadrupole_coupling_size_MHz": 23.0, "highest_NQR_line_MHz": 6.89}, "Al2": {"Vzz_1e21_V_per_m2": -1.81, "asymmetry": 0.99, "isotope": "27Al", "quadrupole_coupling_size_MHz": 6.41, "highest_NQR_line_MHz": 1.7}}}, "ground_state": {"method": "r²SCAN", "program": "dft", "energy_above_hull_meV_per_atom": 99, "magnetic_order": "none"}, "notes_on_the_results": {"notes": ["By Löwdin's projections in the DFT code, Ir's d orbitals hold 8.28 electrons, and dxy + dx²−y² − (dxz + dyz)/2 − dz² is −0.02, with z along the axis of Vzz. These counts move charge from anions to cations, so they compare only between sites with like neighbours, and to about 0.03 electron. A positive imbalance makes Vzz more positive, but uneven p orbitals, which aren't counted, often outweigh it.", "The gradient at Ir is less sure than the known error says.", "At Ca, Al1 and Al2, a coarser mesh of k-points may change the gradient by up to a quarter, or by 0.04 × 10²¹ V/m² where it is small.", "Where the asymmetry is near 1, Vzz's sign and axis say little."]}, "run_times": {"this_property": ["r²SCAN single point with electric field gradients (8 atoms, 3,072 k-points): 77 s on 4 vCPUs (Intel Xeon).", "r²SCAN single point with electric field gradients on a coarser k-mesh as a check (8 atoms, 1,536 k-points): 56 s on 4 vCPUs (Intel Xeon).", "r²SCAN single point (8 atoms, 640 k-points): 26 s on 4 vCPUs (Intel Xeon).", "Together these used 11 vCPU-minutes."]}}